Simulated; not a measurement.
{"formula": "Fe2SiO4", "space_group": "R-3", "property": "Bader charges", "method": {"name": "r²SCAN+U (U = 2.5 eV on Fe), with Bader's analysis of the density", "program": "our DFT code", "known_error": "In our tests on over 100 crystals, our DFT code's and VASP's mean charges of an element differed by 0.01 e in the median, and by about 0.3 e at most, in perchlorates, where our DFT code's match a calculation with all the electrons."}, "notes": ["A Bader charge is not an oxidation state: in a salt it's usually smaller, and in an alloy it also counts how the atoms share the space.", "Our own script averages the atoms' charges, and gives any maximum of the density on a bond between two like atoms of a non-metal or metalloid to those atoms.", "The remaining notes are on the crystal's structure and ground state.", "The measured crystal that matches it was made under high pressure, and may be only metastable at normal pressure.", "A real form can lie above another if it is made at high pressure or temperature. DFT can also misrank two forms, as r²SCAN puts rutile above anatase, and hcp Co above bcc.", "In our tests on oxides, the gap in r²SCAN with a U missed measured ones by 0.5 eV on average, and was about as often too wide as too narrow.", "r²SCAN+U can choose the wrong magnetic order, or give one to a crystal that really has none.", "With a U, an order of the d orbitals can distort a crystal far more than it really does."], "caution": "The crystal's structure or ground state is in some doubt; see the notes after the results.", "structure": {"cell": {"a": 5.819, "c": 14.362}, "sites": [["Fe", "3a", 0, 0, 0], ["Fe", "9d", 0.5, 0, 0.5], ["Si", "6c", 0, 0, 0.375], ["O", "6c", 0, 0, 0.2604], ["O", "18f", 0.0243, 0.5063, 0.2529]], "relaxed_in": "r²SCAN+U (U = 2.5 eV on Fe)", "starting_structure": "a measured one from the Crystallography Open Database"}, "values": {"mean_charges_e": {"Fe": 1.48, "Si": 3.3, "O": -1.56}, "mean_basin_volumes_Å3": {"Fe": 8.9, "Si": 2.9, "O": 12.4}}, "ground_state": {"method": "r²SCAN+U", "program": "our DFT code", "energy_above_hull_meV_per_atom": 16, "magnetic_order": "antiferromagnetic"}, "notes_on_the_results": {"notes": ["The remaining notes are on the crystal's structure and ground state.", "The crystal's structure is within 0.1 Å of space group Fd-3m.", "The crystal's relaxation began in space group Fd-3m with 14 atoms in the primitive cell, and didn't keep that symmetry.", "The crystal lies 16 meV per atom above another structure of this formula, a measured one (COD 9000469) in space group Pnma.", "The lowest calculated mixture of competing phases rests on the fitted energy of Fe, with which that metal's compounds are usually off by 0.1 eV for each of its atoms, and seldom by over 0.3. Alloys and other metal-rich compounds of Fe are left out in r²SCAN+U, and one of them might lower the mixture."]}, "run_times": {"this_property": ["Our DFT code, r²SCAN+U single point with Bader charges (28 atoms, 196 k-points, spin-polarised): 2.6 min on 16 vCPUs (Intel Xeon)."]}}